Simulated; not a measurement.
{"formula": "NiS2", "space_group": "Pa-3", "property": "the elastic constants, and the bulk, shear and Young's moduli", "method": {"name": "small strains, starting from the crystal as relaxed in optB88-vdW", "program": "VASP 6.6.1", "run_in": "optB88-vdW", "as_run": ["VASP strained the relaxed crystal, in optB88-vdW."], "in_general": "The cell is strained slightly along each independent direction, its atoms are relaxed, and the elastic constants are read from the stresses, in the ground state's own method and magnetic order. The moduli are Hill's means for a dense polycrystal at 0 K. They say how a perfect crystal gives at first, and nothing of when it yields or breaks. Our DFT code, VASP or ABINIT gives the forces and stresses, and our own scripts fit the constants to them. Outside our DFT code they also relax the atoms, and they correct VASP's stress for its cutoff.", "caveats": ["The ground state's runs didn't search the filling of the open d or f shell, so a state of lower energy, perhaps with a gap, may have been missed."]}, "notes": ["VASP strained the relaxed crystal, in optB88-vdW."], "structure": {"cell": {"a": 5.658}, "sites": [["Ni", "4a", 0, 0, 0], ["S", "8c", 0.3925, 0.3925, 0.3925]], "relaxed_in": "optB88-vdW", "starting_structure": "a measured one from the Crystallography Open Database"}, "values": {"bulk_modulus_in_GPa": 97, "shear_modulus_in_GPa": 49, "Young's_modulus_in_GPa": 126}, "notes_on_the_results": {"notes": ["Elastic constants in GPa (atoms relaxed under strains of about 2%, averaged over magnetic domains): C₁₁ = 152, C₁₂ = 69.1, C₄₄ = 54.8.", "A polycrystal, by Hill's mean: bulk modulus 96.9 GPa, shear modulus 49.1 GPa, Young's modulus 126 GPa, Poisson's ratio 0.28."]}, "run_times": {"this_calculation": ["The learned potential PET-OMat, finite-difference Hessian to precondition DFT's relaxation, 7 runs (12 atoms): 12 to 13 s each on 4 vCPUs (Intel Xeon), summing to 89 s.", "VASP, optB88-vdW relaxation in a fixed cell for the elastic constants, 7 runs (12 atoms, 10×10×10 k-mesh, spin-polarised): from 39 min (2 steps) to 86 min (4 steps) on 16 vCPUs, summing to 7.0 h.", "Together these used 112 vCPU-hours."]}}